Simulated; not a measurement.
{"formula": "HfNiCuIn", "space_group": "F-43m", "property": "surface energy and work function", "of": {"face": "(1 1 1)", "terminations": ["In, with Ni at 0.91 Å beneath it as cut", "Cu, with Hf at 0.91 Å beneath it as cut"]}, "method": {"name": "r²SCAN on a slab", "program": "dft", "known_error": "In our r²SCAN tests, work functions were 0.2 eV too low on average and up to 0.7 (37 faces of 16 crystals), and five elements' mean surface energies within 21% of measurement; compounds' are untested."}, "notes": ["The slab has no spin, so any moment that Ni would take up at the face is left out.", "The surface stress is rough: in our test on one face of a metal, it went from 0.8 to 1.9 N/m with the mesh and the thickness.", "The cut breaks 17.5 Cu–In (2.72 Å), 17.5 Hf–In (3.14 Å), 17.5 Ni–Cu (3.14 Å), 5.8 Hf–Cu (2.72 Å), 5.8 Hf–Ni (2.72 Å) and 5.8 Ni–In (2.72 Å) bonds per nm², for the two new faces together.", "The slab's two sides differ, so its energy and stress are their means, and any pair of numbers is in the order of the terminations.", "The slab is bare and stoichiometric. A learned potential (PET-OMat) chose its cut and starting positions, from which r²SCAN relaxed it, with its middle held. A reconstruction may have been missed, and no other thickness was tried.", "The values leave out spin–orbit coupling."], "values": {"mean_surface_energy_J_per_m2": 1.87, "work_function_eV": [4.16, 4.41], "mean_tensile_surface_stress_averaged_over_directions_N_per_m": 1.6, "outer_atoms_move_out_from_slab_middle_A": [{"In": -0.05}, {"Cu": -0.26}]}, "structure": {"cell": {"a": 6.284}, "sites": [["Hf", "4a", 0, 0, 0], ["Ni", "4c", 0.25, 0.25, 0.25], ["Cu", "4d", 0.75, 0.75, 0.75], ["In", "4b", 0.5, 0.5, 0.5]], "relaxed_in": "r²SCAN", "starting_structure": "a calculated one from the Alexandria database", "slab": {"atoms": 16, "thickness_A": 14.5, "surface_cell": {"a": 4.44, "b": 4.44, "gamma": 120.0}}}, "ground_state": {"method": "r²SCAN", "program": "dft", "energy_above_hull_meV_per_atom": 13, "magnetic_order": "none"}, "notes_on_the_results": {"notes": ["Another cut of this face gives 1.87 J/m², as the mean of its two sides."]}, "run_times": {"this_property": ["The learned potential PET-OMat, first guess at the structure, which DFT may not use (4 atoms): 9 s on 4 vCPUs (AMD EPYC).", "The learned potential PET-OMat, screening and relaxations of candidate slabs, 3 runs (at most 112 atoms): from 20 s (1 face) to 72 s (8 faces) on 16 vCPUs, summing to 2.0 min.", "r²SCAN relaxation in a fixed cell, 6 runs (cell with vacuum): from 27 s (16 atoms, 81 k-points, 5 steps) to 2.0 min (28 atoms, 54 k-points, 5 steps) on 16 vCPUs, summing to 6.2 min.", "r²SCAN single point, 8 runs: from 9 s (16 atoms, 169 k-points, cell with vacuum) to 4.2 min (40 atoms, 91 k-points, cell with vacuum) on 16 vCPUs, summing to 11 min.", "r²SCAN single point, 4 runs: from 64 s (4 atoms, 3,042 k-points) to 2.2 min (4 atoms, 3,510 k-points) on 4 vCPUs (Intel Xeon), summing to 6.5 min.", "Together these used 5.5 vCPU-hours.", "These runs were for 6 cuts of its faces together."]}}